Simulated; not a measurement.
{"formula": "K3LiNp2Te6", "space_group": "C2/m", "property": "effective masses", "method": {"name": "r²SCAN+rVV10 without spin–orbit coupling or phonons, as the bare bands' conductivity masses, averaged over each edge's carriers at 300 K", "program": "The DFT code and BoltzTraP2 26.3.1"}, "notes": ["A carrier's mass is the harmonic mean over directions.", "The distance to the next band is the least at one k-point, among the states within 0.1 eV of the edge.", "The masses are averaged over magnetic domains.", "The moments are held in their order, which a real crystal may have lost at 300 K. Another order, even of nearly the same energy, can halve or double a heavy mass.", "Values are capped at 50 mₑ. A heavier mass is only rough, and the interpolation's noise can make it far too light.", "In reality an actinide's 5f bands are much changed by spin–orbit coupling and by correlation, which are left out, so the figures for any edge that is made of them are only a rough guide.", "The remaining notes are on the crystal's structure and ground state.", "A partly filled 5f shell has several states in r²SCAN, and a calculation can end in one that is up to 0.1 eV per atom above the lowest, with another gap and another ranking of the magnetic orders.", "The ground state's moments on neptunium are the spins alone, without the orbital moments that spin–orbit coupling brings. The real moments on neptunium, and their order, may be quite different, or they may vanish.", "With moments on an open 5f shell, the gap in r²SCAN+rVV10 was typically one to two thirds of HSE06's in our tests, both without spin–orbit coupling, which may narrow them.", "r²SCAN+rVV10 can choose the wrong magnetic order, or give one to a crystal that really has none."], "caution": "Some of these results are doubtful; see the notes after them.", "structure": {"cell": {"a": 7.777, "b": 13.465, "c": 8.438, "beta": 107.8}, "sites": [["K", "2a", 0, 0, 0], ["K", "4g", 0, 0.338, 0], ["Li", "2d", 0, 0.5, 0.5], ["Np", "4h", 0, 0.1673, 0.5], ["Te", "4i", 0.2282, 0, 0.7068], ["Te", "8j", 0.2408, 0.3292, 0.7096]], "relaxed_in": "r²SCAN+rVV10", "starting_structure": "a calculated one from the Alexandria database"}, "values": {"electron_mass_mₑ": "over 50", "electron_masses_by_direction_mₑ": {"along a": 44, "along b": "over 50", "normal to the ab plane": "over 50"}, "electron_density_of_states_mass_mₑ": 17, "effective_density_of_conduction_states_at_300_K_per_cm3": 1.8e+21, "distance_to_the_next_conduction_band_of_its_spin_eV": 0.05, "hole_mass_mₑ": 8.0, "hole_masses_by_direction_mₑ": {"along b": 5.9, "at 8° from a": 6.6, "at 8° from the normal to the ab plane": 18}, "hole_density_of_states_mass_mₑ": 5.9, "effective_density_of_valence_states_at_300_K_per_cm3": 3.6e+20, "distance_to_the_next_valence_band_of_its_spin_eV": 0.01}, "ground_state": {"method": "r²SCAN+rVV10", "program": "dft", "energy_above_hull_meV_per_atom": 18, "magnetic_order": "antiferromagnetic"}, "notes_on_the_results": {"notes": ["Electrons: 44.2 mₑ along a, 88 along b and 1900 normal to the ab plane, with a harmonic mean of 87. Their density-of-states mass, with all bands and valleys, is 17.0 mₑ. At the edge's own wavevector, the next band of its spin lies 0.11 eV higher. Among the states within 0.1 eV of the edge, that vertical distance falls to about 0.05 eV.", "The gap of these bands, 0.91 eV, is well under HSE06's, 1.65, so their edges may be other states than the real ones, or have other shapes.", "The magnetic cell is twice as large as the crystal's primitive cell. That folds the bands, so the next band can be the same one, brought from another wavevector."], "on_the_method": {"known_error": "We have no test on magnets or on bands as narrow as its electrons' and holes', whose masses depend strongly on the functional, and whose real carriers often hop as small polarons."}}, "run_times": {"this_property": ["r²SCAN+rVV10 single point with band energies, 6 runs (24 atoms, 60 k-points, spin-polarised): from 14 min to 24 min (both of those: bands at 320 k-points) on 32 vCPUs, summing to 1.9 h.", "BoltzTraP2, band interpolation and Boltzmann transport (24 atoms, 32 bands, 339 irreducible k-points): 9 s on 4 vCPUs (AMD EPYC).", "Together these used 60 vCPU-hours."]}}